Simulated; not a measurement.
{"material": "Re(0001) on Ta-ended TaB₂(0001) (aluminium diboride structure)", "family": "metal films on ceramics with which they would react", "design": {"metal": "Re(0001)", "substrate": "TaB2(0001):Ta"}, "interface": "Re(0001) on Ta-ended TaB₂(0001) (aluminium diboride structure)", "metal_structure": "hcp", "model": "A clean film on a clean face, at 0 K. It is strained to a common cell with at least six of its atoms to a layer, and never to a smaller one or a multiple of that, even where the two lattices match, so it usually meets the face at many different sites. The work of adhesion is the work to part them, or twice the metal's surface energy if that is less. The contact angle follows from it by the Young–Dupré equation.", "method": "r²SCAN+rVV10 with PAW at 450 eV, in the DFT code. The learned potential PET-MAD searched for the face's reconstruction and the film's placing, and DFT relaxed the lowest that it found, with the ceramic's lower half held and the film's outer layers rigid. There is no dipole correction. Each material's crystal and surface energy, and an insulator's band edges, were calculated once beforehand, and aren't among this design's timed runs.", "check_against_measurements": {"summary": "This method failed its check. On 45 pairs that would react, changes in the work of adhesion were 1.3 J/m² from those of liquid drops, mostly read at second hand, where 0.45 was allowed and predicting none gives 0.94. Under half of the large changes had the right sign. The drops' works were divided by 0.78, for temperature. A real drop lies on the products of its reaction, while this film lies on the unreacted crystal. The angle was not scored, and the height and any barrier are unchecked.", "properties": {}}, "work_of_adhesion_J_per_m2": 5.84, "work_to_part_J_per_m2": 5.84, "work_to_part_before_sides_relax_J_per_m2": 6.36, "work_to_part_by_PET_MAD_J_per_m2": 5.21, "given_back_as_sides_relax_J_per_m2": {"film": 0.34, "ceramic": 0.17}, "contact_angle_degrees": 35, "metal_surface_energy_J_per_m2": 3.21, "ceramic_surface_energy_mean_of_both_faces_J_per_m2": 2.98, "first_layer_above_highest_ceramic_atom_angstrom": 2.25, "first_layer_to_nearest_ceramic_atom": {"Re–B": {"least_angstrom": 3.97, "mean_angstrom": 4.09, "film_atoms": 9, "film_atoms_near_the_least": 8, "near_means_within_angstrom": 0.35}, "Re–Ta": {"least_angstrom": 2.55, "mean_angstrom": 2.69, "film_atoms": 9, "film_atoms_near_the_least": 7, "near_means_within_angstrom": 0.35}}, "in_the_top_angstrom_of_a_cell_of_the_bare_face": "1 Ta", "area_angstrom2": 57.7, "film_principal_strains": [-0.0111, -0.0111], "angle_as_laid_between_film_shortest_in_plane_bond_and_face_shortest_repeat_degrees": 19.1, "k_mesh": [4, 4, 1], "structure_relaxed_by_PET_MAD": {"cell_angstrom": [[-6.172, -5.346, 0.0], [1.543, -8.018, 0.0], [0.0, 0.0, 28.312]], "elements": ["B", "B", "B", "B", "B", "B", "B", "B", "B", "B", "B", "B", "B", "B", "Ta", "Ta", "Ta", "Ta", "Ta", "Ta", "Ta", "B", "B", "B", "B", "B", "B", "B", "B", "B", "B", "B", "B", "B", "B", "Ta", "Ta", "Ta", "Ta", "Ta", "Ta", "Ta", "B", "B", "B", "B", "B", "B", "B", "B", "B", "B", "B", "B", "B", "B", "Ta", "Ta", "Ta", "Ta", "Ta", "Ta", "Ta", "Re", "Re", "Re", "Re", "Re", "Re", "Re", "Re", "Re", "Re", "Re", "Re", "Re", "Re", "Re", "Re", "Re", "Re", "Re", "Re", "Re", "Re", "Re", "Re", "Re", "Re", "Re", "Re", "Re", "Re", "Re", "Re", "Re", "Re", "Re", "Re"], "positions_angstrom": [[-3.087, -8.909, 5.5], [-4.63, -6.236, 5.5], [-1.544, -6.236, 5.5], [-3.087, -3.564, 5.5], [-0.0, -3.564, 5.5], [-0.0, -8.909, 5.5], [-4.63, -11.582, 5.5], [-1.543, -9.8, 5.5], [-3.086, -7.128, 5.5], [0.0, -7.128, 5.5], [-1.543, -4.455, 5.5], [-4.629, -9.8, 5.5], [0.0, -1.782, 5.5], [-4.629, -4.455, 5.5], [-3.086, -10.691, 7.149], [-4.629, -8.018, 7.149], [-1.543, -8.018, 7.149], [-3.086, -5.346, 7.149], [0.0, -5.346, 7.149], [-1.543, -2.673, 7.149], [-0.0, -0.0, 7.149], [-3.086, -8.909, 8.772], [-4.629, -6.236, 8.772], [-1.543, -6.236, 8.772], [-3.086, -3.564, 8.772], [0.0, -3.564, 8.772], [0.0, -8.909, 8.772], [-4.629, -11.582, 8.772], [-1.543, -9.8, 8.772], [-3.086, -7.127, 8.772], [-0.0, -7.127, 8.772], [-1.543, -4.455, 8.772], [-4.629, -9.8, 8.772], [-0.0, -1.782, 8.772], [-4.629, -4.455, 8.772], [-3.083, -10.7, 10.428], [-4.623, -8.011, 10.428], [-1.546, -8.009, 10.428], [-3.086, -5.345, 10.41], [-0.009, -5.343, 10.428], [-1.549, -2.68, 10.428], [0.009, -0.001, 10.428], [-3.079, -8.905, 12.08], [-4.613, -6.237, 12.106], [-1.549, -6.218, 12.106], [-3.098, -3.576, 12.108], [-0.008, -3.556, 12.081], [-0.001, -8.907, 12.049], [-4.632, -11.589, 12.08], [-1.554, -9.803, 12.08], [-3.076, -7.112, 12.105], [-0.001, -7.115, 12.082], [-1.561, -4.449, 12.107], [-4.631, -9.797, 12.052], [0.007, -1.784, 12.08], [-4.623, -4.468, 12.108], [-3.137, -10.688, 13.653], [-4.606, -8.056, 13.654], [-1.498, -8.022, 13.65], [-3.084, -5.35, 13.797], [0.025, -5.3, 13.655], [-1.562, -2.625, 13.651], [1.515, -8.052, 13.65], [-6.178, -14.24, 16.073], [-6.757, -11.648, 16.031], [-5.634, -17.003, 16.037], [-4.064, -12.384, 16.031], [-4.637, -9.784, 16.094], [-3.648, -15.039, 16.026], [-8.134, -16.032, 16.033], [-8.842, -13.332, 16.03], [-7.728, -18.696, 16.415], [-5.159, -15.438, 18.28], [-5.654, -12.757, 18.28], [-6.176, -10.097, 18.296], [-3.137, -13.653, 18.405], [-3.599, -10.962, 18.294], [-4.138, -8.298, 18.295], [-7.194, -17.17, 18.406], [-7.728, -14.525, 18.281], [-8.212, -11.898, 18.402], [-6.182, -14.239, 20.588], [-6.696, -11.567, 20.588], [-5.667, -16.912, 20.588], [-4.124, -12.458, 20.588], [-4.639, -9.785, 20.588], [-3.61, -15.13, 20.588], [-8.239, -16.021, 20.588], [-8.754, -13.348, 20.588], [-7.725, -18.694, 20.588], [-5.153, -15.427, 22.812], [-5.667, -12.754, 22.812], [-6.182, -10.082, 22.812], [-3.096, -13.645, 22.812], [-3.61, -10.973, 22.812], [-4.124, -8.3, 22.812], [-7.21, -17.209, 22.812], [-7.725, -14.536, 22.812], [-8.239, -11.864, 22.812]]}, "structure_relaxed_by_DFT": {"cell_angstrom": [[-6.172, -5.346, 0.0], [1.543, -8.018, 0.0], [0.0, 0.0, 28.312]], "elements": ["B", "B", "B", "B", "B", "B", "B", "B", "B", "B", "B", "B", "B", "B", "Ta", "Ta", "Ta", "Ta", "Ta", "Ta", "Ta", "B", "B", "B", "B", "B", "B", "B", "B", "B", "B", "B", "B", "B", "B", "Ta", "Ta", "Ta", "Ta", "Ta", "Ta", "Ta", "B", "B", "B", "B", "B", "B", "B", "B", "B", "B", "B", "B", "B", "B", "Ta", "Ta", "Ta", "Ta", "Ta", "Ta", "Ta", "Re", "Re", "Re", "Re", "Re", "Re", "Re", "Re", "Re", "Re", "Re", "Re", "Re", "Re", "Re", "Re", "Re", "Re", "Re", "Re", "Re", "Re", "Re", "Re", "Re", "Re", "Re", "Re", "Re", "Re", "Re", "Re", "Re", "Re", "Re", "Re"], "positions_angstrom": [[-3.087, -8.909, 5.5], [-4.63, -6.236, 5.5], [-1.544, -6.236, 5.5], [-3.087, -3.564, 5.5], [-0.0, -3.564, 5.5], [-0.0, -8.909, 5.5], [-4.63, -11.582, 5.5], [-1.543, -9.8, 5.5], [-3.086, -7.128, 5.5], [0.0, -7.128, 5.5], [-1.543, -4.455, 5.5], [-4.629, -9.8, 5.5], [0.0, -1.782, 5.5], [-4.629, -4.455, 5.5], [-3.086, -10.691, 7.149], [-4.629, -8.018, 7.149], [-1.543, -8.018, 7.149], [-3.086, -5.346, 7.149], [0.0, -5.346, 7.149], [-1.543, -2.673, 7.149], [0.0, -0.0, 7.149], [-3.086, -8.909, 8.772], [-4.629, -6.236, 8.772], [-1.543, -6.236, 8.772], [-3.086, -3.564, 8.772], [0.0, -3.564, 8.772], [0.0, -8.909, 8.772], [-4.629, -11.582, 8.772], [-1.543, -9.8, 8.772], [-3.086, -7.127, 8.772], [0.0, -7.127, 8.772], [-1.543, -4.455, 8.772], [-4.629, -9.8, 8.772], [0.0, -1.782, 8.772], [-4.629, -4.455, 8.772], [-3.086, -10.692, 10.406], [-4.628, -8.018, 10.406], [-1.544, -8.018, 10.409], [-3.086, -5.345, 10.407], [-0.001, -5.345, 10.407], [-1.542, -2.676, 10.409], [0.002, 0.002, 10.408], [-3.082, -8.906, 12.078], [-4.613, -6.235, 12.096], [-1.55, -6.225, 12.096], [-3.091, -3.578, 12.096], [-0.004, -3.563, 12.078], [0.0, -8.91, 12.05], [-4.627, -11.588, 12.075], [-1.549, -9.804, 12.08], [-3.081, -7.117, 12.094], [0.001, -7.12, 12.081], [-1.554, -4.457, 12.097], [-4.629, -9.801, 12.049], [0.007, -1.786, 12.079], [-4.62, -4.464, 12.097], [-3.136, -10.689, 13.667], [-4.608, -8.059, 13.665], [-1.501, -8.017, 13.658], [-3.079, -5.353, 13.804], [0.031, -5.306, 13.671], [-1.567, -2.635, 13.657], [1.525, -8.057, 13.654], [-6.182, -14.239, 16.021], [-6.769, -11.672, 16.02], [-5.616, -17.006, 16.006], [-4.085, -12.362, 15.996], [-4.641, -9.784, 16.055], [-3.673, -15.026, 16.009], [-8.118, -16.019, 16.016], [-8.862, -13.349, 16.001], [-7.739, -18.689, 16.358], [-5.174, -15.444, 18.214], [-5.651, -12.758, 18.213], [-6.187, -10.091, 18.24], [-3.135, -13.66, 18.31], [-3.606, -10.971, 18.237], [-4.137, -8.294, 18.236], [-7.211, -17.174, 18.312], [-7.739, -14.514, 18.214], [-8.218, -11.882, 18.309], [-6.186, -14.24, 20.539], [-6.701, -11.567, 20.539], [-5.672, -16.913, 20.539], [-4.129, -12.458, 20.539], [-4.643, -9.785, 20.539], [-3.615, -15.131, 20.539], [-8.244, -16.022, 20.539], [-8.758, -13.349, 20.539], [-7.73, -18.695, 20.539], [-5.158, -15.428, 22.764], [-5.672, -12.755, 22.764], [-6.187, -10.082, 22.764], [-3.1, -13.646, 22.764], [-3.615, -10.973, 22.764], [-4.129, -8.3, 22.764], [-7.215, -17.21, 22.764], [-7.73, -14.537, 22.764], [-8.244, -11.864, 22.764]]}, "notes_on_the_results": {"warnings": ["The ceramic's top, from which the height is taken, is at its highest Ta, and 0.21 Å above the bare face's. Of the atoms in its outer 1 Å, 1 of 7 Ta has risen by 0.21 Å. The rest have kept their heights within 0.1 Å.", "By PET-MAD's energies of known phases, these two would react, by 0.11 eV an atom. This is their contact before any new phase has grown."]}, "run_times": ["search of a film's placings with PET-MAD (99 atoms): 52 s on 16 vCPUs (AMD EPYC).", "r²SCAN+rVV10 relaxation of a slab, 5 runs (36 to 99 atoms): 39 to 304 s each on 16 vCPUs (Intel Xeon)."]}